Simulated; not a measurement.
{"formula": "C15H11ClO2", "space_group": "P2_1", "property": "electric field gradients and quadrupole couplings", "method": {"name": "r²SCAN+rVV10", "program": "dft", "known_error": "In our tests on 74 crystals, 83 quadrupole couplings of various elements lay typically 10% from the measured ones, and within 25% four times in five, though small ones can be far off."}, "notes": ["The gradients are for atoms at rest. Vzz is the tensor's principal value of largest size. A coupling is the size of eQVzz/h, for the isotope's tabulated quadrupole moment Q (Stone, IAEA, INDC(NDS)-0833, 2021). A site's number counts its element's sites in the structure's order.", "Our tests had no ²H. Where water or a CH₃, NH₃ or NH₄ group turns, a measured coupling is an average, and can be far smaller.", "The remaining notes are on the crystal's structure and ground state.", "In a crystal of molecules, the gap in r²SCAN+rVV10 was typically 35 to 45% narrower than by G₀W₀ in our tests."], "caution": "Some of these results are doubtful; see the notes after them.", "structure": {"cell": {"a": 5.333, "b": 7.712, "c": 13.953, "beta": 90.93}, "sites": [["C", "2a", 0.022, 0, 0.4296], ["C", "2a", 0.0087, 0.6942, 0.8183], ["C", "2a", 0.0418, 0.0504, 0.252], ["C", "2a", 0.0453, 0.3797, 0.7948], ["C", "2a", 0.0887, 0.4695, 0.1072], ["C", "2a", 0.0823, 0.5776, 0.6521], ["C", "2a", 0.089, 0.5161, 0.4816], ["C", "2a", 0.1243, 0.9557, 0.9513], ["C", "2a", 0.1433, 0.34, 0.1736], ["C", "2a", 0.2172, 0.6824, 0.8793], ["C", "2a", 0.2786, 0.8112, 0.945], ["C", "2a", 0.3019, 0.6735, 0.6429], ["C", "2a", 0.3104, 0.61, 0.475], ["C", "2a", 0.3078, 0.3893, 0.8338], ["C", "2a", 0.4179, 0.6896, 0.5548], ["H", "2a", 0.0037, 0.4577, 0.4184], ["H", "2a", 0.0773, 0.8516, 0.1449], ["H", "2a", 0.0329, 0.27, 0.7458], ["H", "2a", 0.1716, 0.0572, 1.0023], ["H", "2a", 0.1952, 0.9277, 0.4238], ["H", "2a", 0.2131, 0.5799, 0.1019], ["H", "2a", 0.244, 0.0395, 0.2649], ["H", "2a", 0.3077, 0.3524, 0.2198], ["H", "2a", 0.3817, 0.7402, 0.7046], ["H", "2a", 0.4436, 0.7967, 0.9905], ["H", "2a", 0.4117, 0.2643, 0.4523], ["O", "2a", 0.3809, 0.5419, 0.8754], ["O", "2a", 0.4587, 0.2729, 0.8334], ["Cl", "2a", 0.4495, 0.6355, 0.364]], "relaxed_in": "r²SCAN+rVV10", "starting_structure": "a measured one from the Crystallography Open Database"}, "values": {"sites": {"C1": {"Vzz_1e21_V_per_m2": 2.93, "asymmetry": 0.02}, "C2": {"Vzz_1e21_V_per_m2": 1.98, "asymmetry": 0.42}, "C3": {"Vzz_1e21_V_per_m2": -0.82, "asymmetry": 0.32}, "C4": {"Vzz_1e21_V_per_m2": -1.05, "asymmetry": 0.97}, "C5": {"Vzz_1e21_V_per_m2": 2.95, "asymmetry": 0.03}, "C6": {"Vzz_1e21_V_per_m2": 2.62, "asymmetry": 0.43}, "C7": {"Vzz_1e21_V_per_m2": 2.59, "asymmetry": 0.24}, "C8": {"Vzz_1e21_V_per_m2": 3.02, "asymmetry": 0.1}, "C9": {"Vzz_1e21_V_per_m2": 2.78, "asymmetry": 0.23}, "C10": {"Vzz_1e21_V_per_m2": -3.75, "asymmetry": 0.73}, "C11": {"Vzz_1e21_V_per_m2": 2.52, "asymmetry": 0.27}, "C12": {"Vzz_1e21_V_per_m2": 2.77, "asymmetry": 0.09}, "C13": {"Vzz_1e21_V_per_m2": -3.5, "asymmetry": 0.68}, "C14": {"Vzz_1e21_V_per_m2": -4.05, "asymmetry": 0.69}, "C15": {"Vzz_1e21_V_per_m2": 2.6, "asymmetry": 0.21}, "H1": {"Vzz_1e21_V_per_m2": 2.85, "asymmetry": 0.06, "isotope": "2H", "quadrupole_coupling_size_MHz": 0.197, "highest_NQR_line_MHz": 0.151}, "H2": {"Vzz_1e21_V_per_m2": 2.65, "asymmetry": 0.02, "isotope": "2H", "quadrupole_coupling_size_MHz": 0.183, "highest_NQR_line_MHz": 0.139}, "H3": {"Vzz_1e21_V_per_m2": 2.76, "asymmetry": 0.04, "isotope": "2H", "quadrupole_coupling_size_MHz": 0.19, "highest_NQR_line_MHz": 0.144}, "H4": {"Vzz_1e21_V_per_m2": 2.86, "asymmetry": 0.05, "isotope": "2H", "quadrupole_coupling_size_MHz": 0.198, "highest_NQR_line_MHz": 0.151}, "H5": {"Vzz_1e21_V_per_m2": 2.86, "asymmetry": 0.06, "isotope": "2H", "quadrupole_coupling_size_MHz": 0.198, "highest_NQR_line_MHz": 0.152}, "H6": {"Vzz_1e21_V_per_m2": 2.84, "asymmetry": 0.05, "isotope": "2H", "quadrupole_coupling_size_MHz": 0.196, "highest_NQR_line_MHz": 0.15}, "H7": {"Vzz_1e21_V_per_m2": 2.68, "asymmetry": 0.01, "isotope": "2H", "quadrupole_coupling_size_MHz": 0.185, "highest_NQR_line_MHz": 0.14}, "H8": {"Vzz_1e21_V_per_m2": 2.91, "asymmetry": 0.06, "isotope": "2H", "quadrupole_coupling_size_MHz": 0.201, "highest_NQR_line_MHz": 0.154}, "H9": {"Vzz_1e21_V_per_m2": 2.89, "asymmetry": 0.07, "isotope": "2H", "quadrupole_coupling_size_MHz": 0.2, "highest_NQR_line_MHz": 0.153}, "H10": {"Vzz_1e21_V_per_m2": 2.89, "asymmetry": 0.07, "isotope": "2H", "quadrupole_coupling_size_MHz": 0.199, "highest_NQR_line_MHz": 0.153}, "H11": {"Vzz_1e21_V_per_m2": 2.87, "asymmetry": 0.07, "isotope": "2H", "quadrupole_coupling_size_MHz": 0.199, "highest_NQR_line_MHz": 0.152}, "O1": {"Vzz_1e21_V_per_m2": 15.3, "asymmetry": 0.3, "isotope": "17O", "quadrupole_coupling_size_MHz": 9.46, "highest_NQR_line_MHz": 2.79}, "O2": {"Vzz_1e21_V_per_m2": -15.3, "asymmetry": 0.1, "isotope": "17O", "quadrupole_coupling_size_MHz": 9.44, "highest_NQR_line_MHz": 2.83}, "Cl": {"Vzz_1e21_V_per_m2": 34.7, "asymmetry": 0.12, "Vzz_axis": "towards a neighbouring C", "isotope": "35Cl", "quadrupole_coupling_size_MHz": 68.5, "highest_NQR_line_MHz": 34.3}}}, "ground_state": {"method": "r²SCAN+rVV10", "program": "dft", "energy_above_hull_meV_per_atom": 203, "magnetic_order": "none"}, "notes_on_the_results": {"notes": ["Among the atoms of Cl, Vzz lies along 2 different directions.", "By Löwdin's projections, Cl's p orbital along the axis of Vzz holds 1.27 electrons, and the two across it 1.94 each on average. These counts move charge from anions to cations, so they compare only between sites with like neighbours, and to about 0.03 electron. In our tests such counts followed large changes of a gradient, but not always those of about 10%.", "Where the asymmetry is near 1, Vzz's sign and axis say little."]}, "run_times": {"this_property": ["r²SCAN+rVV10 single point with electric field gradients (58 atoms, 72 k-points): 27 s on 16 vCPUs (Intel Xeon).", "r²SCAN+rVV10 single point (58 atoms, 72 k-points): 44 s on 16 vCPUs (Intel Xeon).", "Together these used 19 vCPU-minutes."]}}